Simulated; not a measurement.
{"series": "dissociative adsorption, as the crystal changes (reaction: SiHCl₃(g) → SiCl₃* + H*; face: (001)-2×1; cover of the other sites: H; site: the two atoms of one dimer)", "what_changes": "the crystal", "about": "These values are gathered from the members' own records, and the series may have further members that aren't given here. A pair of members is compared in the methods that have both. The methods disagree on it if two put it in opposite orders, each by more than any stated margin, and it's otherwise too close to tell if one is within that margin. Signs are counted likewise. A percentage is null where the mean size is within the margin. Agreement between methods doesn't show that they're right.", "quantities": [{"quantity": "the barrier from the lowest earlier minimum on the surface to the saddle, in eV", "methods_and_checks": [{"for": ["3C-SiC, at the two atoms of one dimer (bare Si and bare Si)"], "about": "Plane-wave PAW DFT on slabs in the DFT code, with no zero-point terms. A learned potential proposed the structures, r²SCAN+rVV10 converged them, and any other method is a single point on those. This sort of step missed our check against measurements. Against 3 measured activation energies of hydrides' and HCl's sticking on Si(001) and Ge(001), with zero-point terms added and the lowest of our mechanisms for each, r²SCAN+rVV10 was off by 0.33 eV on average (98% of their mean size), and too low in each. On the same structures the error was 0.26 eV (77%) in HSE06-D3(BJ), 0.21 eV (62%) in rev-vdW-DF2, 0.19 eV (57%) in RPBE. An apparent activation energy of sticking is only a rough measure of the saddle's energy from the gas. RPBE has no dispersion term, so can put a state that dispersion binds, as it does a large adsorbed molecule, far too high. The methods' agreement is therefore also counted without it."}, {"for": ["Ge, at the two atoms of one dimer (bare Ge and bare Ge)", "Si, at the two atoms of one dimer (bare Si and bare Si)"], "about": "Plane-wave PAW DFT on slabs in the DFT code, with no zero-point terms. A learned potential proposed the structures, r²SCAN+rVV10 converged them, and any other method is a single point on those. This sort of step missed our check against measurements. Against 3 measured activation energies of hydrides' and HCl's sticking on Si(001) and Ge(001), with zero-point terms added and the lowest of our mechanisms for each, r²SCAN+rVV10 was off by 0.33 eV on average (98% of their mean size), and too low in each. On the same structures the error was 0.26 eV (77%) in HSE06-D3(BJ), 0.21 eV (62%) in rev-vdW-DF2, 0.19 eV (57%) in RPBE. An apparent activation energy of sticking is only a rough measure of the saddle's energy from the gas. RPBE has no dispersion term, so can put a state that dispersion binds, as it does a large adsorbed molecule, far too high. The methods' agreement is therefore also counted without it. A value “on a cluster” is a hybrid's on the slab, corrected to the named method on a cluster that is cut from it, and so isn't independent of that hybrid's."}], "members": [{"member": "3C-SiC, at the two atoms of one dimer (bare Si and bare Si)", "r²SCAN+rVV10": 0.4, "HSE06-D3(BJ)": 0.43, "rev-vdW-DF2": 0.4, "RPBE": 0.42}, {"member": "Ge, at the two atoms of one dimer (bare Ge and bare Ge)", "r²SCAN+rVV10": 0.54, "HSE06-D3(BJ)": 0.59, "rev-vdW-DF2": 0.62, "RPBE": 0.62, "ωB97M-V on a cluster": 0.78}, {"member": "Si, at the two atoms of one dimer (bare Si and bare Si)", "r²SCAN+rVV10": 0.32, "HSE06-D3(BJ)": 0.29, "rev-vdW-DF2": 0.36, "RPBE": 0.53, "ωB97M-V on a cluster": 0.44}], "agreement": {"margin": 0.03, "all methods but RPBE and ωB97M-V on a cluster": {"on_each_member's_sign": {"agree": 3, "disagree": 0}, "on_each_pair's_order": {"agree": 3, "disagree": 0}}, "all methods": {"on_each_member's_sign": {"agree": 3, "disagree": 0}, "on_each_pair's_order": {"agree": 2, "disagree": 1}}, "HSE06-D3(BJ) against r²SCAN+rVV10": {"on_each_member's_sign": {"agree": 3, "disagree": 0}, "on_each_pair's_order": {"agree": 3, "disagree": 0}, "mean_difference": 0.0167, "mean_absolute_difference_as_percent_of_the_mean_size": 8.7, "mean_absolute_difference_in_changes_between_members_as_percent_of_their_mean_size": 36.4}, "rev-vdW-DF2 against r²SCAN+rVV10": {"on_each_member's_sign": {"agree": 3, "disagree": 0}, "on_each_pair's_order": {"agree": 3, "disagree": 0}, "mean_difference": 0.04, "mean_absolute_difference_as_percent_of_the_mean_size": 9.5, "mean_absolute_difference_in_changes_between_members_as_percent_of_their_mean_size": 36.4}, "RPBE against r²SCAN+rVV10": {"on_each_member's_sign": {"agree": 3, "disagree": 0}, "on_each_pair's_order": {"agree": 2, "disagree": 1}, "mean_difference": 0.103, "mean_absolute_difference_as_percent_of_the_mean_size": 24.6, "mean_absolute_difference_in_changes_between_members_as_percent_of_their_mean_size": 86.4}, "ωB97M-V on a cluster against r²SCAN+rVV10": {"on_each_member's_sign": {"agree": 2, "disagree": 0}, "on_each_pair's_order": {"agree": 1, "disagree": 0}, "mean_difference": 0.18, "mean_absolute_difference_as_percent_of_the_mean_size": 41.9, "mean_absolute_difference_in_changes_between_members_as_percent_of_their_mean_size": 54.5}}}, {"quantity": "the largest rise on the whole way from the reactants to the products, any desorption included, in eV", "methods_and_checks": [{"for": ["3C-SiC, at the two atoms of one dimer (bare Si and bare Si)"], "about": "Plane-wave PAW DFT on slabs in the DFT code, with no zero-point terms. A learned potential proposed the structures, r²SCAN+rVV10 converged them, and any other method is a single point on those. This sort of step missed our check against measurements. Against 3 measured activation energies of hydrides' and HCl's sticking on Si(001) and Ge(001), with zero-point terms added and the lowest of our mechanisms for each, r²SCAN+rVV10 was off by 0.33 eV on average (98% of their mean size), and too low in each. On the same structures the error was 0.26 eV (77%) in HSE06-D3(BJ), 0.21 eV (62%) in rev-vdW-DF2, 0.19 eV (57%) in RPBE. An apparent activation energy of sticking is only a rough measure of the saddle's energy from the gas. RPBE has no dispersion term, so can put a state that dispersion binds, as it does a large adsorbed molecule, far too high. The methods' agreement is therefore also counted without it."}, {"for": ["Ge, at the two atoms of one dimer (bare Ge and bare Ge)", "Si, at the two atoms of one dimer (bare Si and bare Si)"], "about": "Plane-wave PAW DFT on slabs in the DFT code, with no zero-point terms. A learned potential proposed the structures, r²SCAN+rVV10 converged them, and any other method is a single point on those. This sort of step missed our check against measurements. Against 3 measured activation energies of hydrides' and HCl's sticking on Si(001) and Ge(001), with zero-point terms added and the lowest of our mechanisms for each, r²SCAN+rVV10 was off by 0.33 eV on average (98% of their mean size), and too low in each. On the same structures the error was 0.26 eV (77%) in HSE06-D3(BJ), 0.21 eV (62%) in rev-vdW-DF2, 0.19 eV (57%) in RPBE. An apparent activation energy of sticking is only a rough measure of the saddle's energy from the gas. RPBE has no dispersion term, so can put a state that dispersion binds, as it does a large adsorbed molecule, far too high. The methods' agreement is therefore also counted without it. A value “on a cluster” is a hybrid's on the slab, corrected to the named method on a cluster that is cut from it, and so isn't independent of that hybrid's."}], "members": [{"member": "3C-SiC, at the two atoms of one dimer (bare Si and bare Si)", "r²SCAN+rVV10": 0.4, "HSE06-D3(BJ)": 0.43, "rev-vdW-DF2": 0.4, "RPBE": 0.71}, {"member": "Ge, at the two atoms of one dimer (bare Ge and bare Ge)", "r²SCAN+rVV10": 0.54, "HSE06-D3(BJ)": 0.59, "rev-vdW-DF2": 0.62, "RPBE": 0.88, "ωB97M-V on a cluster": 0.78}, {"member": "Si, at the two atoms of one dimer (bare Si and bare Si)", "r²SCAN+rVV10": 0.32, "HSE06-D3(BJ)": 0.29, "rev-vdW-DF2": 0.36, "RPBE": 0.68, "ωB97M-V on a cluster": 0.44}], "agreement": {"margin": 0.03, "all methods but RPBE and ωB97M-V on a cluster": {"on_each_member's_sign": {"agree": 3, "disagree": 0}, "on_each_pair's_order": {"agree": 3, "disagree": 0}}, "all methods": {"on_each_member's_sign": {"agree": 3, "disagree": 0}, "on_each_pair's_order": {"agree": 2, "disagree": 0, "too_close_to_tell": 1}}, "HSE06-D3(BJ) against r²SCAN+rVV10": {"on_each_member's_sign": {"agree": 3, "disagree": 0}, "on_each_pair's_order": {"agree": 3, "disagree": 0}, "mean_difference": 0.0167, "mean_absolute_difference_as_percent_of_the_mean_size": 8.7, "mean_absolute_difference_in_changes_between_members_as_percent_of_their_mean_size": 36.4}, "rev-vdW-DF2 against r²SCAN+rVV10": {"on_each_member's_sign": {"agree": 3, "disagree": 0}, "on_each_pair's_order": {"agree": 3, "disagree": 0}, "mean_difference": 0.04, "mean_absolute_difference_as_percent_of_the_mean_size": 9.5, "mean_absolute_difference_in_changes_between_members_as_percent_of_their_mean_size": 36.4}, "RPBE against r²SCAN+rVV10": {"on_each_member's_sign": {"agree": 3, "disagree": 0}, "on_each_pair's_order": {"agree": 2, "disagree": 0, "too_close_to_tell": 1}, "mean_difference": 0.337, "mean_absolute_difference_as_percent_of_the_mean_size": 80.2, "mean_absolute_difference_in_changes_between_members_as_percent_of_their_mean_size": 22.7}, "ωB97M-V on a cluster against r²SCAN+rVV10": {"on_each_member's_sign": {"agree": 2, "disagree": 0}, "on_each_pair's_order": {"agree": 1, "disagree": 0}, "mean_difference": 0.18, "mean_absolute_difference_as_percent_of_the_mean_size": 41.9, "mean_absolute_difference_in_changes_between_members_as_percent_of_their_mean_size": 54.5}}}, {"quantity": "the saddle's energy from the gas, in eV", "methods_and_checks": [{"for": ["3C-SiC, at the two atoms of one dimer (bare Si and bare Si)"], "about": "Plane-wave PAW DFT on slabs in the DFT code, with no zero-point terms. A learned potential proposed the structures, r²SCAN+rVV10 converged them, and any other method is a single point on those. This sort of step missed our check against measurements. Against 3 measured activation energies of hydrides' and HCl's sticking on Si(001) and Ge(001), with zero-point terms added and the lowest of our mechanisms for each, r²SCAN+rVV10 was off by 0.33 eV on average (98% of their mean size), and too low in each. On the same structures the error was 0.26 eV (77%) in HSE06-D3(BJ), 0.21 eV (62%) in rev-vdW-DF2, 0.19 eV (57%) in RPBE. An apparent activation energy of sticking is only a rough measure of the saddle's energy from the gas. RPBE has no dispersion term, so can put a state that dispersion binds, as it does a large adsorbed molecule, far too high. The methods' agreement is therefore also counted without it."}, {"for": ["Ge, at the two atoms of one dimer (bare Ge and bare Ge)", "Si, at the two atoms of one dimer (bare Si and bare Si)"], "about": "Plane-wave PAW DFT on slabs in the DFT code, with no zero-point terms. A learned potential proposed the structures, r²SCAN+rVV10 converged them, and any other method is a single point on those. This sort of step missed our check against measurements. Against 3 measured activation energies of hydrides' and HCl's sticking on Si(001) and Ge(001), with zero-point terms added and the lowest of our mechanisms for each, r²SCAN+rVV10 was off by 0.33 eV on average (98% of their mean size), and too low in each. On the same structures the error was 0.26 eV (77%) in HSE06-D3(BJ), 0.21 eV (62%) in rev-vdW-DF2, 0.19 eV (57%) in RPBE. An apparent activation energy of sticking is only a rough measure of the saddle's energy from the gas. RPBE has no dispersion term, so can put a state that dispersion binds, as it does a large adsorbed molecule, far too high. The methods' agreement is therefore also counted without it. A value “on a cluster” is a hybrid's on the slab, corrected to the named method on a cluster that is cut from it, and so isn't independent of that hybrid's."}], "members": [{"member": "3C-SiC, at the two atoms of one dimer (bare Si and bare Si)", "r²SCAN+rVV10": -0.11, "HSE06-D3(BJ)": -0.33, "rev-vdW-DF2": -0.06, "RPBE": 0.71}, {"member": "Ge, at the two atoms of one dimer (bare Ge and bare Ge)", "r²SCAN+rVV10": 0.14, "HSE06-D3(BJ)": 0.02, "rev-vdW-DF2": 0.25, "RPBE": 0.88, "ωB97M-V on a cluster": 0.23}, {"member": "Si, at the two atoms of one dimer (bare Si and bare Si)", "r²SCAN+rVV10": -0.04, "HSE06-D3(BJ)": -0.23, "rev-vdW-DF2": -0.01, "RPBE": 0.68, "ωB97M-V on a cluster": -0.05}], "agreement": {"margin": 0.03, "all methods but RPBE and ωB97M-V on a cluster": {"on_each_member's_sign": {"agree": 1, "disagree": 0, "too_close_to_tell": 2}, "on_each_pair's_order": {"agree": 3, "disagree": 0}}, "all methods": {"on_each_member's_sign": {"agree": 0, "disagree": 2, "too_close_to_tell": 1}, "on_each_pair's_order": {"agree": 2, "disagree": 0, "too_close_to_tell": 1}}, "HSE06-D3(BJ) against r²SCAN+rVV10": {"on_each_member's_sign": {"agree": 2, "disagree": 0, "too_close_to_tell": 1}, "on_each_pair's_order": {"agree": 3, "disagree": 0}, "mean_difference": -0.177, "mean_absolute_difference_as_percent_of_the_mean_size": 182.8, "mean_absolute_difference_in_changes_between_members_as_percent_of_their_mean_size": 40.0}, "rev-vdW-DF2 against r²SCAN+rVV10": {"on_each_member's_sign": {"agree": 2, "disagree": 0, "too_close_to_tell": 1}, "on_each_pair's_order": {"agree": 3, "disagree": 0}, "mean_difference": 0.0633, "mean_absolute_difference_as_percent_of_the_mean_size": 65.5, "mean_absolute_difference_in_changes_between_members_as_percent_of_their_mean_size": 32.0}, "RPBE against r²SCAN+rVV10": {"on_each_member's_sign": {"agree": 1, "disagree": 2}, "on_each_pair's_order": {"agree": 2, "disagree": 0, "too_close_to_tell": 1}, "mean_difference": 0.76, "mean_absolute_difference_as_percent_of_the_mean_size": 786.2, "mean_absolute_difference_in_changes_between_members_as_percent_of_their_mean_size": 40.0}, "ωB97M-V on a cluster against r²SCAN+rVV10": {"on_each_member's_sign": {"agree": 2, "disagree": 0}, "on_each_pair's_order": {"agree": 1, "disagree": 0}, "mean_difference": 0.04, "mean_absolute_difference_as_percent_of_the_mean_size": 55.6, "mean_absolute_difference_in_changes_between_members_as_percent_of_their_mean_size": 55.6}}}, {"quantity": "the adsorption energy, in eV", "methods_and_checks": [{"for": ["3C-SiC, at the two atoms of one dimer (bare Si and bare Si)"], "about": "Plane-wave PAW DFT on slabs in the DFT code, with no zero-point terms. A learned potential proposed the structures, r²SCAN+rVV10 converged them, and any other method is a single point on those. This sort of step missed our check against measurements. Against 3 measured activation energies of hydrides' and HCl's sticking on Si(001) and Ge(001), with zero-point terms added and the lowest of our mechanisms for each, r²SCAN+rVV10 was off by 0.33 eV on average (98% of their mean size), and too low in each. On the same structures the error was 0.26 eV (77%) in HSE06-D3(BJ), 0.21 eV (62%) in rev-vdW-DF2, 0.19 eV (57%) in RPBE. An apparent activation energy of sticking is only a rough measure of the saddle's energy from the gas. RPBE has no dispersion term, so can put a state that dispersion binds, as it does a large adsorbed molecule, far too high. The methods' agreement is therefore also counted without it."}, {"for": ["Ge, at the two atoms of one dimer (bare Ge and bare Ge)", "Si, at the two atoms of one dimer (bare Si and bare Si)"], "about": "Plane-wave PAW DFT on slabs in the DFT code, with no zero-point terms. A learned potential proposed the structures, r²SCAN+rVV10 converged them, and any other method is a single point on those. This sort of step missed our check against measurements. Against 3 measured activation energies of hydrides' and HCl's sticking on Si(001) and Ge(001), with zero-point terms added and the lowest of our mechanisms for each, r²SCAN+rVV10 was off by 0.33 eV on average (98% of their mean size), and too low in each. On the same structures the error was 0.26 eV (77%) in HSE06-D3(BJ), 0.21 eV (62%) in rev-vdW-DF2, 0.19 eV (57%) in RPBE. An apparent activation energy of sticking is only a rough measure of the saddle's energy from the gas. RPBE has no dispersion term, so can put a state that dispersion binds, as it does a large adsorbed molecule, far too high. The methods' agreement is therefore also counted without it. A value “on a cluster” is a hybrid's on the slab, corrected to the named method on a cluster that is cut from it, and so isn't independent of that hybrid's."}], "members": [{"member": "3C-SiC, at the two atoms of one dimer (bare Si and bare Si)", "r²SCAN+rVV10": -0.51, "HSE06-D3(BJ)": -0.76, "rev-vdW-DF2": -0.47, "RPBE": 0.29}, {"member": "Ge, at the two atoms of one dimer (bare Ge and bare Ge)", "r²SCAN+rVV10": -0.41, "HSE06-D3(BJ)": -0.57, "rev-vdW-DF2": -0.37, "RPBE": 0.26, "ωB97M-V on a cluster": -0.55}, {"member": "Si, at the two atoms of one dimer (bare Si and bare Si)", "r²SCAN+rVV10": -0.36, "HSE06-D3(BJ)": -0.52, "rev-vdW-DF2": -0.37, "RPBE": 0.15, "ωB97M-V on a cluster": -0.5}], "agreement": {"margin": 0.03, "all methods but RPBE and ωB97M-V on a cluster": {"on_each_member's_sign": {"agree": 3, "disagree": 0}, "on_each_pair's_order": {"agree": 2, "disagree": 0, "too_close_to_tell": 1}}, "all methods": {"on_each_member's_sign": {"agree": 0, "disagree": 3}, "on_each_pair's_order": {"agree": 0, "disagree": 2, "too_close_to_tell": 1}}, "HSE06-D3(BJ) against r²SCAN+rVV10": {"on_each_member's_sign": {"agree": 3, "disagree": 0}, "on_each_pair's_order": {"agree": 3, "disagree": 0}, "mean_difference": -0.19, "mean_absolute_difference_as_percent_of_the_mean_size": 44.5, "mean_absolute_difference_in_changes_between_members_as_percent_of_their_mean_size": 60.0}, "rev-vdW-DF2 against r²SCAN+rVV10": {"on_each_member's_sign": {"agree": 3, "disagree": 0}, "on_each_pair's_order": {"agree": 2, "disagree": 0, "too_close_to_tell": 1}, "mean_difference": 0.0233, "mean_absolute_difference_as_percent_of_the_mean_size": 7.0, "mean_absolute_difference_in_changes_between_members_as_percent_of_their_mean_size": 33.3}, "RPBE against r²SCAN+rVV10": {"on_each_member's_sign": {"agree": 0, "disagree": 3}, "on_each_pair's_order": {"agree": 0, "disagree": 2, "too_close_to_tell": 1}, "mean_difference": 0.66, "mean_absolute_difference_as_percent_of_the_mean_size": 154.7, "mean_absolute_difference_in_changes_between_members_as_percent_of_their_mean_size": 193.3}, "ωB97M-V on a cluster against r²SCAN+rVV10": {"on_each_member's_sign": {"agree": 2, "disagree": 0}, "on_each_pair's_order": {"agree": 1, "disagree": 0}, "mean_difference": -0.14, "mean_absolute_difference_as_percent_of_the_mean_size": 36.4, "mean_absolute_difference_in_changes_between_members_as_percent_of_their_mean_size": 0.0}}}, {"quantity": "the reaction energy, in eV", "methods_and_checks": [{"for": ["3C-SiC, at the two atoms of one dimer (bare Si and bare Si)"], "about": "Plane-wave PAW DFT on slabs in the DFT code, with no zero-point terms. A learned potential proposed the structures, r²SCAN+rVV10 converged them, and any other method is a single point on those. This sort of step missed our check against measurements. Against 3 measured activation energies of hydrides' and HCl's sticking on Si(001) and Ge(001), with zero-point terms added and the lowest of our mechanisms for each, r²SCAN+rVV10 was off by 0.33 eV on average (98% of their mean size), and too low in each. On the same structures the error was 0.26 eV (77%) in HSE06-D3(BJ), 0.21 eV (62%) in rev-vdW-DF2, 0.19 eV (57%) in RPBE. An apparent activation energy of sticking is only a rough measure of the saddle's energy from the gas. RPBE has no dispersion term, so can put a state that dispersion binds, as it does a large adsorbed molecule, far too high. The methods' agreement is therefore also counted without it."}, {"for": ["Ge, at the two atoms of one dimer (bare Ge and bare Ge)", "Si, at the two atoms of one dimer (bare Si and bare Si)"], "about": "Plane-wave PAW DFT on slabs in the DFT code, with no zero-point terms. A learned potential proposed the structures, r²SCAN+rVV10 converged them, and any other method is a single point on those. This sort of step missed our check against measurements. Against 3 measured activation energies of hydrides' and HCl's sticking on Si(001) and Ge(001), with zero-point terms added and the lowest of our mechanisms for each, r²SCAN+rVV10 was off by 0.33 eV on average (98% of their mean size), and too low in each. On the same structures the error was 0.26 eV (77%) in HSE06-D3(BJ), 0.21 eV (62%) in rev-vdW-DF2, 0.19 eV (57%) in RPBE. An apparent activation energy of sticking is only a rough measure of the saddle's energy from the gas. RPBE has no dispersion term, so can put a state that dispersion binds, as it does a large adsorbed molecule, far too high. The methods' agreement is therefore also counted without it. A value “on a cluster” is a hybrid's on the slab, corrected to the named method on a cluster that is cut from it, and so isn't independent of that hybrid's."}], "members": [{"member": "3C-SiC, at the two atoms of one dimer (bare Si and bare Si)", "r²SCAN+rVV10": -3.04, "HSE06-D3(BJ)": -3.4, "rev-vdW-DF2": -2.78, "RPBE": -1.85}, {"member": "Ge, at the two atoms of one dimer (bare Ge and bare Ge)", "r²SCAN+rVV10": -1.9, "HSE06-D3(BJ)": -2.09, "rev-vdW-DF2": -1.51, "RPBE": -0.81, "ωB97M-V on a cluster": -2.05}, {"member": "Si, at the two atoms of one dimer (bare Si and bare Si)", "r²SCAN+rVV10": -2.56, "HSE06-D3(BJ)": -2.75, "rev-vdW-DF2": -2.38, "RPBE": -1.58, "ωB97M-V on a cluster": -2.68}], "agreement": {"margin": 0.03, "all methods but RPBE and ωB97M-V on a cluster": {"on_each_member's_sign": {"agree": 3, "disagree": 0}, "on_each_pair's_order": {"agree": 3, "disagree": 0}}, "all methods": {"on_each_member's_sign": {"agree": 3, "disagree": 0}, "on_each_pair's_order": {"agree": 3, "disagree": 0}}, "HSE06-D3(BJ) against r²SCAN+rVV10": {"on_each_member's_sign": {"agree": 3, "disagree": 0}, "on_each_pair's_order": {"agree": 3, "disagree": 0}, "mean_difference": -0.247, "mean_absolute_difference_as_percent_of_the_mean_size": 9.9, "mean_absolute_difference_in_changes_between_members_as_percent_of_their_mean_size": 14.9}, "rev-vdW-DF2 against r²SCAN+rVV10": {"on_each_member's_sign": {"agree": 3, "disagree": 0}, "on_each_pair's_order": {"agree": 3, "disagree": 0}, "mean_difference": 0.277, "mean_absolute_difference_as_percent_of_the_mean_size": 11.1, "mean_absolute_difference_in_changes_between_members_as_percent_of_their_mean_size": 18.4}, "RPBE against r²SCAN+rVV10": {"on_each_member's_sign": {"agree": 3, "disagree": 0}, "on_each_pair's_order": {"agree": 3, "disagree": 0}, "mean_difference": 1.09, "mean_absolute_difference_as_percent_of_the_mean_size": 43.5, "mean_absolute_difference_in_changes_between_members_as_percent_of_their_mean_size": 18.4}, "ωB97M-V on a cluster against r²SCAN+rVV10": {"on_each_member's_sign": {"agree": 2, "disagree": 0}, "on_each_pair's_order": {"agree": 1, "disagree": 0}, "mean_difference": -0.135, "mean_absolute_difference_as_percent_of_the_mean_size": 6.1, "mean_absolute_difference_in_changes_between_members_as_percent_of_their_mean_size": 4.5}}}]}